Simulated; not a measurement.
{"formula": "Sc3Pd2AuIn3", "space_group": "P-62m", "property": "electric field gradients and quadrupole couplings", "method": {"name": "r²SCAN", "program": "our DFT code", "known_error": "These runs use's own PAW data, which differ from the ground state's."}, "notes": ["The gradients are for atoms at rest. Vzz is the tensor's principal value of largest size. A coupling is the size of eQVzz/h, for the isotope's tabulated quadrupole moment Q (Stone, IAEA, INDC(NDS)-0833, 2021).", "Spin–orbit coupling is left out, which can move the gradients at and beside Au and In. In our tests it moved some heavy elements' by next to nothing, and Bi's in Bi₂Se₃ by over half."], "caution": "Some of these results are doubtful; see the notes after them.", "structure": {"cell": {"a": 7.725, "c": 3.429}, "sites": [["Sc", "3f", 0.3916, 0, 0], ["Pd", "2d", "1/3", "2/3", 0.5], ["Au", "1a", 0, 0, 0], ["In", "3g", 0.7148, 0, 0.5]], "relaxed_in": "r²SCAN", "starting_structure": "a calculated one from the Open Quantum Materials Database"}, "values": {"sites": {"Sc": {"Vzz_1e21_V_per_m2": 1.29, "asymmetry": 0.52, "isotope": "45Sc", "quadrupole_coupling_size_MHz": 6.87, "highest_NQR_line_MHz": 1.43}, "Pd": {"Vzz_1e21_V_per_m2": 14.7, "asymmetry": 0.0, "isotope": "105Pd", "quadrupole_coupling_size_MHz": 234, "highest_NQR_line_MHz": 70.3}, "Au": {"Vzz_1e21_V_per_m2": 22.7, "asymmetry": 0.0, "Vzz_axis": "along c", "isotope": "197Au", "quadrupole_coupling_size_MHz": 300, "highest_NQR_line_MHz": 150}, "In": {"Vzz_1e21_V_per_m2": 12.5, "asymmetry": 0.86, "isotope": "115In", "quadrupole_coupling_size_MHz": 233, "highest_NQR_line_MHz": 36.4}}}, "ground_state": {"method": "r²SCAN", "program": "our DFT code", "energy_above_hull_meV_per_atom": 33, "magnetic_order": "none"}, "notes_on_the_results": {"notes": ["By Löwdin's projections in our DFT code, Au's d orbitals hold 9.58 electrons, and dxy + dx²−y² − (dxz + dyz)/2 − dz² is −0.02, with z along the axis of Vzz. These counts move charge from anions to cations, so they compare only between sites with like neighbours, and to about 0.03 electron. A positive imbalance makes Vzz more positive, but uneven p orbitals, which aren't counted, often outweigh it.", "The gradient at Pd is what is left of large parts that cancel. In our repeats of gradients over 0.3 × 10²¹ V/m² that passed our other checks, our DFT code's and VASP's sizes differed by over a quarter at 3 of 36 sites of Pd.", "The gradient at Au is less sure than the known error says. Those of linear gold(I) were 11 to 38% too small, and those of square-planar gold(III) up to 1.9 mm/s off, most of all where the measured one is near zero.", "At Sc, Pd and In, a coarser mesh of k-points may change the gradient by up to a quarter, or by 0.04 × 10²¹ V/m² where it is small.", "Where the asymmetry is near 1, Vzz's sign and axis say little."]}, "run_times": {"this_property": ["Our DFT code, r²SCAN single point with electric field gradients (9 atoms, 2,904 k-points): 80 s on 4 vCPUs (Intel Xeon).", "Our DFT code, r²SCAN single point with electric field gradients on a coarser k-mesh as a check (9 atoms, 1,539 k-points): 63 s on 4 vCPUs (Intel Xeon).", "Our DFT code, r²SCAN single point (9 atoms, 686 k-points): 41 s on 4 vCPUs (AMD EPYC).", "Together these used 12 vCPU-minutes."]}}